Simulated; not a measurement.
{"formula": "TiW3", "space_group": "Fm-3m", "property": "surface energy and work function", "of": {"face": "(1 1 1)", "terminations": ["Ti, with W at 0.91 Å beneath it as cut", "W, with W at 0.91 Å and W at 1.82 Å beneath it as cut"]}, "method": {"name": "r²SCAN on a slab", "program": "dft", "known_error": "In our r²SCAN tests, work functions were 0.2 eV too low on average and up to 0.7 (37 faces of 16 crystals), and five elements' mean surface energies within 21% of measurement; compounds' are untested."}, "notes": ["The surface stress is rough: in our test on one face of a metal, it went from 0.8 to 1.9 N/m with the mesh and the thickness.", "The cut breaks 40.5 Ti–W (2.74 to 3.16 Å) and 28.9 W–W (2.74 to 3.16 Å) bonds per nm², for the two new faces together.", "The slab's two sides differ, so its energy and stress are their means, and any pair of numbers is in the order of the terminations.", "The slab is bare and stoichiometric. A learned potential (PET-OMat) chose its cut and starting positions, from which r²SCAN relaxed it, with its middle held. A reconstruction may have been missed, and no other thickness was tried.", "The values leave out spin–orbit coupling."], "caution": "The crystal's structure or ground state is in some doubt; see the notes after the results.", "structure": {"cell": {"a": 6.32}, "sites": [["Ti", "4a", 0, 0, 0], ["W", "4b", 0.5, 0.5, 0.5], ["W", "8c", 0.25, 0.25, 0.25]], "relaxed_in": "r²SCAN", "starting_structure": "an ordered model of a disordered alloy, made by putting other elements into a structure from the Materials Project or the Crystallography Open Database and relaxing it with the learned potential PET-OMat", "slab": {"atoms": 16, "thickness_A": 14.6, "surface_cell": {"a": 4.47, "b": 4.47, "gamma": 120.0}}}, "values": {"mean_surface_energy_J_per_m2": 3.34, "work_function_eV": [3.46, 4.31], "mean_tensile_surface_stress_averaged_over_directions_N_per_m": 1.8, "outer_atoms_move_out_from_slab_middle_A": [{"Ti": -0.14}, {"W": -0.28}]}, "ground_state": {"method": "r²SCAN", "program": "dft", "energy_above_hull_meV_per_atom": 35, "magnetic_order": "none"}, "notes_on_the_results": {"notes": ["Another cut of this face gives 3.32 J/m².", "The remaining notes are on the crystal's structure and ground state.", "Another structure of this formula, one built by analogy with a form of TiMo₃, in space group Immm, lies 12 meV per atom below the crystal."]}, "run_times": {"this_property": ["The learned potential PET-OMat, first guess at the structure, which DFT may not use (4 atoms): 12 s on 4 vCPUs (AMD EPYC).", "The learned potential PET-OMat, screening and relaxations of candidate slabs, 3 runs (at most 112 atoms): from 23 s (1 face) to 57 s (8 faces) on 16 vCPUs, summing to 1.8 min.", "r²SCAN relaxation in a fixed cell, 4 runs (cell with vacuum): from 14 s (16 atoms, 81 k-points, 5 steps) to 40 s (28 atoms, 54 k-points, 7 steps) on 16 vCPUs (AMD EPYC), summing to 1.9 min.", "r²SCAN single point, 5 runs: from 14 s (16 atoms, 169 k-points, cell with vacuum) to 34 s (28 atoms, 117 k-points, cell with vacuum) on 16 vCPUs (AMD EPYC), summing to 2.0 min.", "r²SCAN single point, 3 runs (4 atoms): from 24 s (3,042 k-points) to 50 s (3,510 k-points) on 4 vCPUs (AMD EPYC), summing to 1.7 min.", "Together these used 98 vCPU-minutes.", "These runs were for 4 cuts of its faces together."]}}